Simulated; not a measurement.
{"formula": "TlFe2Se2", "space_group": "Cmcm", "property": "surface energy and band edges", "of": {"face": "(0 2 1)", "termination": "half a plane of Fe, with Se at 0.23 Å beneath it as cut"}, "method": {"name": "r²SCAN on a slab, with HSE06 for the band edges that are marked so", "program": "dft", "known_error": "Magnets with a gap are untested, and on ten faces of other crystals ionisation energies were on average 0.8 eV too low in r²SCAN and 0.4 eV off in HSE06, and up to 1.7 and 1.1 too low."}, "notes": ["The slab was started in the crystal's magnetic order, and no other was tried at the face.", "The band edges are the crystal's own, and leave out the face's states in the gap.", "The moments are sizes, for each element's outermost atoms, however deep those lie. Each is within a sphere whose radius is about 0.4 of its atom's shortest bond, so a change in that bond at the face changes the value by that alone.", "The cut leaves half of one plane on each side, and a face that ends in a whole plane can have very different values.", "The slab's atoms weren't shaken in DFT, so any distortion that orders the orbitals at the face may have been missed. In our tests with a U on six faces whose ions have a choice of orbitals, shaking lowered two surface energies, by 12 and 23%.", "The slab is bare and stoichiometric. A learned potential (PET-OMat) chose its cut and starting positions, from which r²SCAN relaxed it, with its middle held. A reconstruction may have been missed.", "The remaining notes are on the crystal's structure and ground state.", "The ground state's band edges weren't searched for again with spin–orbit coupling, so its gap with that may be too wide. The ground state's two gaps alone don't show whether spin–orbit coupling has inverted the bands.", "In square sheets of Fe in tetrahedra, r²SCAN gives moments that are too large, and often a gap. Real crystals with such sheets are mostly metals, with smaller moments or, as in FeSe and LiFeAs, no magnetic order.", "r²SCAN can choose the wrong magnetic order, or give one to a crystal that really has none.", "r²SCAN puts the magnetic metals Cr, Fe and Co too low in energy beside many of their compounds, so this crystal's energy above the hull may be too high."], "caution": "Some of these results are doubtful; see the notes after them.", "values": {"surface_energy_J_per_m2": 0.53, "ionisation_energy_eV": 3.65, "electron_affinity_eV": 3.43, "ionisation_energy_hse06_eV": 4.32, "electron_affinity_hse06_eV": 3.31, "gap_at_face_eV": 0.07, "empty_surface_states_below_conduction_bottom_eV": 0.16, "tensile_surface_stress_averaged_over_directions_N_per_m": 0.2, "outer_atoms_move_out_from_slab_middle_A": {"Fe": {"least": -2.03, "greatest": -0.78}}, "moment_within_spheres_of_topmost_atoms_μB": {"Fe": 3.02}, "their_moment_within_spheres_in_the_crystal_μB": {"Fe": 3.04}}, "structure": {"cell": {"a": 5.534, "b": 14.499, "c": 5.436}, "sites": [["Tl", "4c", 0, 0.2464, 0.25], ["Fe", "8e", 0.2264, 0, 0], ["Se", "4c", 0, 0.5989, 0.25], ["Se", "4c", 0, 0.8839, 0.25]], "relaxed_in": "r²SCAN", "starting_structure": "a calculated one from the Materials Project", "slab": {"atoms": 100, "thickness_A": 21.7, "surface_cell": {"a": 9.47, "b": 11.07, "gamma": 73.1}}}, "ground_state": {"method": "r²SCAN", "program": "dft", "energy_above_hull_meV_per_atom": 26, "magnetic_order": "antiferromagnetic", "kind_of_order_is_decided_in_this_method": false}, "notes_on_the_results": {"notes": ["Relaxing forms new Fe–Fe bonds of 2.42 Å in place of severed ones.", "It moves Fe atoms by up to 2.2 Å, so the values are of a face that has rearranged, and may no longer end as it was cut.", "The cut breaks 16.0 Tl–Se (3.31 to 3.52 Å) and 8.0 Fe–Se (2.49 to 2.50 Å) bonds per nm², besides 6.0 Fe–Fe (2.72 to 3.03 Å) contacts, for the two new faces together.", "The values leave out spin–orbit coupling, which takes the crystal's gap from 0.22 to 0.20 eV, and can move both band edges. If it inverts the bands, the real face may have states that cross the gap.", "The remaining notes are on the crystal's structure and ground state.", "The crystal's relaxation began in space group I4/mmm with 5 atoms in the primitive cell, and didn't keep that symmetry.", "The magnetic order is undecided, since the states that were compared may fill their orbitals differently."]}, "run_times": {"this_property": ["The learned potential PET-OMat, first guess at the structure, which DFT may not use (20 atoms): 12 s on 4 vCPUs (AMD EPYC).", "The learned potential PET-OMat, screening and relaxations of candidate slabs, 4 runs: from 2.5 min (at most 96 atoms, 1 face) to 5.1 min (at most 96 atoms, 9 faces) on 16 vCPUs (Intel Xeon), summing to 16 min.", "r²SCAN relaxation in a fixed cell, 6 runs (spin-polarised, cell with vacuum): from 29 s (40 atoms, 10 k-points, 5 steps) to 22 min (80 atoms, 9 k-points, 12 steps) on 16 vCPUs, summing to 64 min.", "r²SCAN single point, 11 runs (spin-polarised): from 33 s (20 atoms, 90 k-points) to 12 min (120 atoms, 12 k-points, cell with vacuum) on 16 vCPUs, summing to 34 min.", "r²SCAN single point with band energies, 4 runs (spin-polarised): from 18 s (20 atoms, 50 k-points, bands at 1 k-point) to 44 min (120 atoms, 12 k-points, bands at 17 k-points, cell with vacuum) on 16 vCPUs, summing to 57 min.", "r²SCAN single point with band energies (20 atoms, 18 k-points, bands at 1 k-point, spin-polarised): 39 s on 4 vCPUs (Intel Xeon).", "HSE06 single point with band energies (20 atoms, 18 k-points, bands at 4 k-points, spin-polarised): 2.2 min on 16 vCPUs (Intel Xeon).", "HSE06 single point, 2 runs (spin-polarised, cell with vacuum): 20 min (40 atoms, 6 k-points) and 24 min (60 atoms, 4 k-points) on 16 vCPUs (Intel Xeon).", "Together these used 58 vCPU-hours.", "These runs were for 3 cuts of its faces together."]}}